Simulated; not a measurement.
{"formula": "Cu4ScS4", "space_group": "I-42m", "property": "relaxed structure and formation energy", "method": {"name": "r²SCAN", "program": "dft", "known_error": "On compounds other than oxides and halides in our tests, it missed measured formation enthalpies by 0.06 eV per atom and volumes by 1.6% on average. Its competing phases and elements may have used any of our builds. Put on one zero, their energies agreed within 0.13 meV per atom in nine of ten, but about one magnetic run in fifty ended in another state."}, "notes": ["A learned potential took the relaxation's first steps, and DFT finished it. No distortion of lower symmetry was looked for, except any that an order of spins or orbitals brings, so the crystal may be unstable against one.", "The hull is built from a list of measured and predicted phases of these elements, in the same method. Most of those were relaxed by a learned potential and then loosely by DFT, which in a few left the potential's cell as it was.", "In our tests the cohesive energies of 22 transition metals missed by 0.4 eV per atom on average, and a compound carries its elements' errors in proportion.", "The states at the Fermi level are averaged over about 0.1 eV.", "A label such as Cu1 counts that element's sites, in the structure's order.", "The formation energy is relative to fcc Cu, hcp Sc (ferromagnetic in r²SCAN, unlike the real metal; the moments lower that metal by about 40 meV per Sc atom) and orthorhombic S₈.", "Our list of phases has no other structure of this formula, so none was compared."], "structure": {"cell": {"a": 5.469, "c": 10.747}, "sites": [["Cu", "4c", 0, 0.5, 0], ["Cu", "4e", 0, 0, 0.2566], ["Sc", "2a", 0, 0, 0], ["S", "8i", 0.2457, 0.2457, 0.372]], "relaxed_in": "r²SCAN", "before_relaxation": {"source": "a calculated one from the Alexandria database", "space_group": "I-42m", "cell": {"a": 5.506, "c": 10.836}, "sites": [["Cu", "4c", 0, 0.5, 0], ["Cu", "4e", 0, 0, 0.2563], ["Sc", "2a", 0, 0, 0], ["S", "8i", 0.2462, 0.2462, 0.3722]]}}, "values": {"formation_energy_eV_per_atom": -0.694, "energy_above_hull_meV_per_atom": 118, "cohesive_energy_eV_per_atom": 4.19, "band_gap_eV": 0.0, "states_at_fermi_level_per_eV_per_atom": 0.64, "unenhanced_sommerfeld_coefficient_mJ_per_K2_per_mol_of_atoms": 1.51, "density_g_per_cm3": 4.42, "volume_Å3_per_atom": 17.86, "magnetic_order": "none", "dimensions_of_bonding": 3, "is_polar": false, "nearest_neighbours_Å": {"Cu–S": 2.27, "Sc–S": 2.4}, "neighbours": {"Cu1": "4 S at 2.37 Å and 2 Sc at 2.73 Å [CuS₄ tetrahedron]", "Cu2": "4 S (2 at 2.27 and 2 at 2.40 Å) and 1 Sc at 2.76 Å [CuS₄ tetrahedron]", "Sc": "4 S at 2.40 Å and 6 Cu (4 at 2.73 and 2 at 2.76 Å) [ScS₄ tetrahedron]", "S": "4 Cu (1 at 2.27, 2 at 2.37 and 1 at 2.40 Å) and 1 Sc at 2.40 Å"}, "shortest_distances_of_other_pairs_Å": {"Cu–Cu": 3.78}, "lowest_mixture_of_other_formulas": [{"formula": "Cu3S2", "space_group": "P-42_1m", "share_of_atoms": 0.556, "formation_energy_eV_per_atom": -0.267, "structure_is_by_analogy": true}, {"formula": "CuScS2", "space_group": "P3m1", "share_of_atoms": 0.444, "formation_energy_eV_per_atom": -1.493, "structure_is_from": "the Materials Project"}], "energy_above_that_mixture_meV_per_atom": 118}, "notes_on_the_results": {"notes": ["Through its 4 S, Cu1 shares edges with 2 Sc, and corners with 12 Cu (Cu–S–Cu 109°). Through its 4 S, Cu2 shares an edge with 1 Sc, and corners with 12 Cu (Cu–S–Cu 109 to 112°) and 2 Sc. Through its 4 S, Sc shares edges with 6 Cu, and corners with 4 Cu.", "No lower state came from starting with parallel or opposed spins."]}, "run_times": {"relaxation_and_ground_state": ["The learned potential PET-MAD, first guess at the structure, which DFT may not use (9 atoms): 9 s on 4 vCPUs (AMD EPYC).", "r²SCAN single point, 11 runs: from 10 s (9 atoms, 200 k-points, light settings) to 47 s (18 atoms, 100 k-points, spin-polarised, light settings) on 4 vCPUs (Intel Xeon), summing to 4.8 min.", "r²SCAN relaxation (9 atoms, 245 k-points, 5 steps): 23 s on 4 vCPUs (Intel Xeon).", "r²SCAN single point with band energies (9 atoms, 245 k-points, bands at 153 k-points): 15 s on 16 vCPUs (Intel Xeon).", "Together these used 25 vCPU-minutes."]}}